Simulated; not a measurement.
{"formula": "RbCeBr5", "space_group": "C2/c", "property": "effective masses", "method": {"name": "r²SCAN+rVV10 without spin–orbit coupling or phonons, as the bare bands' conductivity masses, averaged over each edge's carriers at 300 K", "program": "The DFT code and BoltzTraP2 26.3.1"}, "notes": ["A carrier's mass is the harmonic mean over directions.", "The distance to the next band is the least at one k-point, among the states within 0.1 eV of the edge.", "Values are capped at 50 mₑ. A heavier mass is only rough, and the interpolation's noise can make it far too light.", "Coordinates of k are in the reciprocal axes of the conventional cell.", "The remaining notes are on the crystal's structure and ground state.", "r²SCAN leaves the 4f electron of trivalent Ce at the Fermi level, which can make an insulator a metal. A partly filled 4f shell has several states in r²SCAN, and a calculation can end in one that is up to 0.1 eV per atom above the lowest.", "The gap of a halide in r²SCAN+rVV10 is typically 25 to 35% too narrow, by our tests."], "caution": "Some of these results are doubtful; see the notes after them.", "values": {"electron_mass_mₑ": "over 50", "electron_masses_by_direction_mₑ": {"along c": 46, "along b": "over 50", "normal to the bc plane": "over 50"}, "electron_density_of_states_mass_mₑ": 46, "effective_density_of_conduction_states_at_300_K_per_cm3": 7.9e+21, "conduction_bottom_at": "Γ", "distance_to_the_next_conduction_band_eV": 0.0, "hole_mass_mₑ": 5.1, "hole_masses_by_direction_mₑ": {"at 10° from [10−1]": 3.1, "at 14° from [101]": 5.3, "along b": 12}, "hole_density_of_states_mass_mₑ": 9.2, "effective_density_of_valence_states_at_300_K_per_cm3": 7e+20, "valence_top_at": "near k = (0.57, 0.36, −0.19)", "distance_to_the_next_valence_band_eV": 0.0}, "structure": {"cell": {"a": 12.383, "b": 7.583, "c": 11.679, "beta": 114.46}, "sites": [["Rb", "4e", 0, 0.5059, 0.25], ["Ce", "4a", 0, 0, 0], ["Br", "4e", 0, 0.0331, 0.25], ["Br", "8f", 0.1233, 0.3115, 0.0435], ["Br", "8f", 0.2019, 0.1888, 0.6187]], "relaxed_in": "r²SCAN+rVV10", "starting_structure": "a calculated one from the Alexandria database"}, "ground_state": {"method": "r²SCAN+rVV10", "program": "dft", "energy_above_hull_meV_per_atom": 52, "magnetic_order": "none"}, "notes_on_the_results": {"notes": ["The conduction band comes within 0.02 eV of its bottom at a point near k = (0.57, 0.36, −0.19) too.", "Electrons, whose edge lies at Γ: 46.1 mₑ along c, 1200 along b and 3100 normal to the bc plane, with a harmonic mean of 130. Their band comes within 0.02 eV of that edge at a point near k = (0.57, 0.36, −0.19), where the gap counts as direct. Their density-of-states mass, with all bands and valleys, is 46.3 mₑ. Two bands meet at the edge, to within 5 meV.", "HSE06 puts a band edge in another valley, so the masses may differ from these.", "The gap of these bands, 1.25 eV, is well under HSE06's with spin–orbit coupling, 2.14, so their edges may be other states than the real ones, or have other shapes.", "The conduction band may be cerium's 4f, which r²SCAN misplaces.", "The remaining notes are on the crystal's structure and ground state.", "The crystal's relaxation moved far from the starting structure.", "Its Ce comes out tetravalent, with no moment, which is doubtful in a compound without N, O, F or Cl: in our tests Ce was trivalent in all 30 such compounds that had a gap and a measured structure, though most of their formulas ask for that. So the real crystal, if it exists, may have moments on Ce, and then a narrower gap or none, whatever the method's usual error."], "on_the_method": {"known_error": "We have no test on bands as narrow as its electrons' and holes', whose masses depend strongly on the functional, and whose real carriers often hop as small polarons."}}, "run_times": {"this_property": ["r²SCAN+rVV10 single point with band energies, 5 runs (14 atoms, 24 k-points): from 5 s (bands at 39 k-points) to 31 s (bands at 320 k-points) on 16 vCPUs, summing to 1.8 min.", "r²SCAN+rVV10 single point with band energies (14 atoms, 24 k-points, bands at 1 k-point): 16 s on 4 vCPUs (Intel Xeon).", "BoltzTraP2, band interpolation and Boltzmann transport (14 atoms, 21 bands, 501 irreducible k-points): 8 s on 4 vCPUs (AMD EPYC).", "Together these used 30 vCPU-minutes."]}}